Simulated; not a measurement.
{"formula": "LiPb", "space_group": "Pm-3m", "property": "Bader charges", "method": {"name": "r²SCAN, with Bader's analysis of the density", "program": "our DFT code", "known_error": "In our tests on over 100 crystals, our DFT code's and VASP's mean charges of an element differed by 0.01 e in the median, and by about 0.3 e at most, in perchlorates, where our DFT code's match a calculation with all the electrons."}, "notes": ["A Bader charge is not an oxidation state: in a salt it's usually smaller, and in an alloy it also counts how the atoms share the space.", "Our own script averages the atoms' charges, and gives any maximum of the density on a bond between two like atoms of a non-metal or metalloid to those atoms.", "Electrons between the atoms, as in an electride, count as an atom's unless the density has a maximum there.", "The values leave out spin–orbit coupling."], "values": {"mean_charges_e": {"Li": 0.87, "Pb": -0.87}, "mean_basin_volumes_Å3": {"Li": 4.0, "Pb": 40.4}}, "structure": {"cell": {"a": 3.54}, "sites": [["Li", "1a", 0, 0, 0], ["Pb", "1b", 0.5, 0.5, 0.5]], "relaxed_in": "r²SCAN", "starting_structure": "a measured one from the Crystallography Open Database"}, "ground_state": {"method": "r²SCAN", "program": "our DFT code", "energy_above_hull_meV_per_atom": 0, "magnetic_order": "none"}, "notes_on_the_results": {"notes": ["The remaining notes are on the crystal's structure and ground state.", "The crystal's relaxation began in space group R-3m with 2 atoms in the primitive cell, and ended within 0.03 Å of the higher symmetry of space group Pm-3m."]}, "run_times": {"this_property": ["Our DFT code, r²SCAN single point with Bader charges (2 atoms, 4,394 k-points): 2 s on 4 vCPUs (AMD EPYC)."]}}